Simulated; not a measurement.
{"series": "ZrO2 with 1 Sr on cation sites and 1 anion vacancy, in a cell of 32 formula units, as a (111) film", "what_changes": "the strain", "about": "These values are gathered from the members' own records, and the series may have further members that aren't given here. A pair of members is compared in the methods that have both. The methods disagree on it if two put it in opposite orders, each by more than any stated margin, and it's otherwise too close to tell if one is within that margin. Signs are counted likewise. A percentage is null where the mean size is within the margin. Agreement between methods doesn't show that they're right.", "quantities": [{"quantity": "the monoclinic (P2₁/c) phase's energy over that of the polar phase in the film's named orientation, in meV per formula unit"}, {"quantity": "the tetragonal (P4₂/nmc) phase's energy over that of the polar phase in the film's named orientation, in meV per formula unit"}, {"quantity": "the best-oriented polar phase's energy over that of the polar phase in the film's named orientation, in meV per formula unit"}, {"quantity": "the polar phase's gap, in eV", "methods_and_checks": ["DFT, from structures that the learned potential PET-MAD proposed. Each semilocal functional has its own relaxations, and any other method is a single point on those of r²SCAN+rVV10. A film is a bulk cell, strained from its own composition's stress-free polar phase. The gap counts a defect's level. The nearest checks against measurements follow. The HSE06 gap, against a film of Hf0.5Zr0.5O2: 6% too high on 1 value (mark 10%). This met our marks."], "agreement": {"margin": 0.03, "all methods": {"on_each_pair's_order": {"agree": 4, "disagree": 0, "too_close_to_tell": 17}}}}, {"quantity": "the barrier to uniform reversal by the tetragonal structure, in meV per formula unit"}, {"quantity": "the barrier to uniform reversal across the cation planes, in meV per formula unit"}, {"quantity": "the barrier on the lowest free path found, in meV per formula unit"}, {"quantity": "the polarisation that reverses by the tetragonal structure, in μC/cm²", "methods_and_checks": ["DFT, from structures that the learned potential PET-MAD proposed. Each semilocal functional has its own relaxations, and any other method is a single point on those of r²SCAN+rVV10. A film is a bulk cell, strained from its own composition's stress-free polar phase. The nearest checks against measurements follow, for r²SCAN+rVV10. The polarisation by the tetragonal route, against spontaneous ones inferred from Y-doped HfO2 films: 12% off on 3 values (mark 20%). This met our marks. That polarisation, against √3 times the remanent one of (111) HfO2 films with Ce, Y or Zr: 2.1 times as large on 5 values (mark 20%); the changes are 46% off; 2 of 2 go the right way. This missed our marks. A remanent value counts only the part of a film that is polar and switches."], "agreement": {"all methods": {"on_each_pair's_order": {"agree": 6, "disagree": 0}}}}, {"quantity": "the polarisation that reverses across the cation planes, in μC/cm²", "methods_and_checks": ["DFT, from structures that the learned potential PET-MAD proposed. Each semilocal functional has its own relaxations, and any other method is a single point on those of r²SCAN+rVV10. A film is a bulk cell, strained from its own composition's stress-free polar phase. The nearest checks against measurements follow, for r²SCAN+rVV10. The polarisation by the tetragonal route, against spontaneous ones inferred from Y-doped HfO2 films: 12% off on 3 values (mark 20%). This met our marks. That polarisation, against √3 times the remanent one of (111) HfO2 films with Ce, Y or Zr: 2.1 times as large on 5 values (mark 20%); the changes are 46% off; 2 of 2 go the right way. This missed our marks. A remanent value counts only the part of a film that is polar and switches."], "agreement": {"all methods": {"on_each_pair's_order": {"agree": 20, "disagree": 0, "too_close_to_tell": 1}}}}]}